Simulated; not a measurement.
{"property": "XPS core-level shifts at a defect", "host": "Hf₀.₅Zr₀.₅O₂ in hafnia's polar orthorhombic form, with Hf and Zr in alternate (001) planes", "formula": "HfZrO4", "space_group": "Pc", "defect": "N on a site of O next to a vacancy of O", "symbol": "N_O–v_O(-1)", "charge": -1, "series": ["Core-level shifts of N in Hf₀.₅Zr₀.₅O₂ in hafnia's polar orthorhombic form, with Hf and Zr in alternate (001) planes", "Core-level shifts of the host's atoms around a guest on a site of O next to a vacancy of O in Hf₀.₅Zr₀.₅O₂ in hafnia's polar orthorhombic form, with Hf and Zr in alternate (001) planes"], "method": "Every value is calculated by DFT, and not measured, in the plane-wave PAW program VASP 6.6.1. The cell has 144 sites, on a lattice from r²SCAN in our DFT code, with one mean-value k-point, a cutoff of 410 eV and the PAW files Hf_sv_GW, N, O and Zr_sv. The start is the lowest state of this charge in an earlier search of many sites, shapes and spins, in r²SCAN and HSE06. Its relaxation is in the meta-GGA r²SCAN, as a closed shell. That state's bonds, charges and core levels are used to choose at most three atoms, within 5.5 Å of the defect. On that structure, r²SCAN, the screened hybrid HSE06 and the GGA PBEsol give each one's binding energy as the difference of two total energies (ΔSCF), without and with a whole core hole. Its electron leaves the cell, the valence electrons relax, and the atoms and the other core electrons are held. The hole has no spin, and there is no spin–orbit coupling. Such an energy holds a constant of the PAW file, so only its shift is given, from a reference in the same supercell. Our own code aligns each cell with the perfect one by its far atoms' core levels, and takes out the potential of a charged defect's images, as Kumagai and Oba's point charges (Phys. Rev. B 89, 195205) in the crystal's calculated static permittivity. Bader charges are from critic2, with the smooth valence density summed in the whole density's basins, so they can differ from all-electron ones. The warm-ups start from neutral atoms' density, which in a charged cell draws a harmless warning from VASP's mixer (BRMIX).", "definitions": "A positive shift is to a higher binding energy. It's that between two peaks of one sample, with one Fermi level, in the limit of few defects. A defect that moves the Fermi level also moves all the peaks together, which isn't counted. A charged defect's own potential is counted, with no screening by free carriers or by a nearby defect of the other sign. The initial-state part is from the Kohn–Sham core level in the ground state, and the screening part is the rest, which is negative where the electrons screen the hole better than at the reference. The final state is the one that an SCF with a closed shell reached, and there are no satellites, widths or intensities. Few atoms lie beside a dilute defect, so a shift doesn't show that its peak could be seen. A small v is a vacancy.", "lab_check": "This method missed its lab check, whose mark was a mean miss of 25%. On 36 shifts of a host's atom with one or two known bonds changed, r²SCAN's mean miss was 0.63 eV, or 56% of the measured shifts' mean size (59% in HSE06 and 52% in PBEsol). Of the 34 that were measured at 0.3 eV or more, it gave 33 the right sign and 1 almost no shift, but it gave the smaller shift of Si–H in silicon the wrong sign. All are lines of O, C, Si, Ge or As, so no metal's line was checked, and none was measured at a lone defect in a bulk crystal. They are of the same bond at a surface, at an interface or in a film, where its strain, screening and charge differ. Our shift was too large in 13 of the 14 where our defect was charged (mostly O–H), and too small in 15 of the 22 where it was neutral. On 6 shifts between two forms of a guest, mostly in heavily doped or implanted samples, r²SCAN's mean miss was 2.55 eV (89%), with every sign right. Most of that miss is from two shifts in SiO₂ between forms of opposite charge, which it made about 2.5 times too large.", "known_error": "In our tests in r²SCAN, a cell about twice as large moved 35 shifts at 16 charged defects by a mean 0.02 eV (1.5% of their mean size) and at most 0.08, and 12 shifts at 6 neutral ones by a mean 0.04 eV (6%) and at most 0.15, at a deep defect in silicon. A cutoff of 600 eV with harder PAW files for the light elements moved 20 shifts by a mean 0.01 eV (0.7%). Like atoms' core levels in the perfect cells differ by up to 0.04 eV, and mostly by under 0.01, so a shift of under 0.1 eV means little. Searching 61 defects again, with three times the random moves, found a lower state at 7 of their 183 stable charges (4%).", "notes": ["In our tests on a few gas molecules, this PAW file for Hf, with its frozen core, made Hf 4f shifts from the HfO₂ molecule's line about 0.3 eV (19%) larger than all-electron ΔSCF's in PySCF."], "lines": [{"line": "N 1s", "atom": "N1", "which": "the defect's own N", "neighbours_in_r²SCAN": "2 Hf at 2.08 to 2.13 Å, 2 Zr at 2.11 to 2.23 Å and 3 O at 2.59 to 2.70 Å", "Bader_charge_in_r²SCAN_e": -1.7, "against": "the line of N_O(-1) in the same crystal", "shift_eV": {"r²SCAN": 0.1, "HSE06": 0.1, "PBEsol": 0.1}, "agreement_between_methods": "The three methods agree that it's within 0.1 eV of zero. They span 0.00 eV, or 0% of their mean size.", "parts_in_r²SCAN_eV": {"initial_state": 0.17, "screening": -0.07}, "alignment_and_images_included_in_r²SCAN_eV": -0.05, "reference_sites_in_r²SCAN": [{"neighbours": "2 Hf at 2.09 to 2.18 Å, 2 Zr at 2.10 to 2.17 Å and 4 O at 2.57 to 2.69 Å", "Bader_charge_e": -1.66}]}, {"line": "Hf 4f", "atom": "Hf3", "which": "the Hf whose bonds the defect changes most, or one of several such, which is on or near a site of its own, 2.1 Å from the nearest part of the defect", "neighbours_in_r²SCAN": "5 O at 2.07 to 2.23 Å and 1 N at 2.13 Å", "Bader_charge_in_r²SCAN_e": 2.36, "against": "the line of Hf in the perfect crystal", "shift_eV": {"r²SCAN": -1.0, "HSE06": -1.04, "PBEsol": -0.88}, "agreement_between_methods": "The three methods agree on the sign. They span 0.16 eV, or 16% of their mean size.", "parts_in_r²SCAN_eV": {"initial_state": -0.51, "screening": -0.49}, "alignment_and_images_included_in_r²SCAN_eV": -0.17, "reference_sites_in_r²SCAN": [{"neighbours": "7 O at 2.04 to 2.25 Å", "Bader_charge_e": 2.66}]}, {"line": "O 1s", "atom": "O17", "which": "of the O at and around the defect, the one with the largest initial-state shift, which is on or near a site of its own, 4.3 Å from the nearest part of the defect", "neighbours_in_r²SCAN": "2 Zr at 2.10 to 2.15 Å and 1 Hf at 2.12 Å", "Bader_charge_in_r²SCAN_e": -1.33, "against": "the line of O on the same kind of site in the perfect crystal", "shift_eV": {"r²SCAN": -0.3, "HSE06": -0.31, "PBEsol": -0.29}, "shift_from_the_mean_line_of_all_its_sites_eV": {"r²SCAN": -0.52, "HSE06": -0.55, "PBEsol": -0.51}, "agreement_between_methods": "The three methods agree on the sign. They span 0.02 eV, or 7% of their mean size.", "parts_in_r²SCAN_eV": {"initial_state": -0.27, "screening": -0.03}, "alignment_and_images_included_in_r²SCAN_eV": -0.15, "reference_sites_in_r²SCAN": [{"share": 0.25, "neighbours": "2 Hf at 2.12 to 2.24 Å and 2 Zr at 2.15 to 2.26 Å", "Bader_charge_e": -1.34, "shift_from_the_mean_eV": 0.21}, {"share": 0.25, "neighbours": "2 Hf at 2.13 to 2.25 Å and 2 Zr at 2.13 to 2.26 Å", "Bader_charge_e": -1.34, "shift_from_the_mean_eV": 0.23}, {"share": 0.25, "neighbours": "2 Hf at 2.04 to 2.13 Å and 1 Zr at 2.17 Å", "Bader_charge_e": -1.32, "shift_from_the_mean_eV": -0.22}, {"is_this_atom's": true, "share": 0.25, "neighbours": "2 Zr at 2.04 to 2.16 Å and 1 Hf at 2.13 Å", "Bader_charge_e": -1.32, "shift_from_the_mean_eV": -0.22}]}], "structure_in_r²SCAN": {"shape": "One N lies on a 4-fold site of O, with 2 Hf at 2.08 to 2.13 Å, 2 Zr at 2.11 to 2.23 Å and 3 O at 2.59 to 2.70 Å. A 4-fold site of O is empty, 2.44 Å from the N. The empty site of O is of kind 1 of 4, which has 2 Hf at 2.12 to 2.24 Å and 2 Zr at 2.15 to 2.26 Å in the perfect crystal. The site of O that holds N is of kind 2 of 4, which has 2 Hf at 2.13 to 2.25 Å and 2 Zr at 2.13 to 2.26 Å in the perfect crystal.", "largest_force_eV_per_Å": 0.03, "triplet_above_the_closed_shell_at_this_structure_and_k_point_eV": 1.3, "nearest_and_most_shifted_atoms": {"columns": "atom, x, y and z (Å from the defect's middle), Bader charge (e), and initial-state shift (eV; Hf 4f, N 1s, O 1s and Zr 3d) from its own site in the perfect crystal, or for one of the defect's own atoms from its reference", "rows": ["N1 -0.086 -0.005 -1.219 -1.70 +0.17", "Hf2 -1.137 1.359 -0.046 +2.42 -0.73", "Hf3 1.441 -0.936 -0.068 +2.36 -0.51", "Zr4 -1.440 -0.952 -2.527 +2.62 -0.45", "Zr5 1.152 1.368 2.451 +2.06 -0.68", "Zr6 1.115 1.336 -2.536 +2.63 -0.31", "Zr7 -1.505 -1.007 2.502 +2.49 -0.46", "O8 -0.103 0.008 3.705 -1.37 -0.01", "O9 -0.627 2.339 1.781 -1.34 -0.06", "O10 0.556 2.471 -0.789 -1.32 -0.22", "O11 -2.490 0.349 1.221 -1.36 -0.10", "O12 2.696 0.395 1.207 -1.35 -0.03", "O13 0.099 0.011 -3.879 -1.34 -0.13", "O14 2.579 0.412 -1.307 -1.34 -0.16", "O15 -2.776 0.373 -1.291 -1.34 -0.17", "O16 1.946 -1.938 1.801 -1.34 -0.17", "O17 2.000 3.076 -3.306 -1.33 -0.27", "O18 -3.281 -1.987 -3.324 -1.32 -0.25"]}, "references": {"N_O(-1)": "One N lies on a 4-fold site of O, with 2 Hf at 2.09 to 2.18 Å, 2 Zr at 2.10 to 2.17 Å and 4 O at 2.57 to 2.69 Å. The site of O that holds N is of kind 1 of 4, which has 2 Hf at 2.12 to 2.24 Å and 2 Zr at 2.15 to 2.26 Å in the perfect crystal."}, "primitive_cell_Å": ["0.0000 5.0511 0.0000", "-0.0077 0.0000 5.0781", "5.2654 0.0000 -0.0080"], "supercell_matrix": [[-2, 1, -1], [1, -2, -1], [-1, -2, 1]], "nearest_image_Å": 12.5}, "run_times": ["r²SCAN relaxation in VASP, with core levels and a triplet's single point, 2 runs (143 to 144 atoms): 767 to 1,362 s each on 16 vCPUs (AMD EPYC).", "r²SCAN relaxation of the perfect cell in VASP, with core levels (144 atoms): 748 s on 16 vCPUs (AMD EPYC).", "r²SCAN single point in VASP, and its Bader charges in critic2, 3 runs (143 to 144 atoms): 243 to 322 s each on 16 vCPUs (AMD EPYC).", "r²SCAN single points without a core hole and with each, in VASP, from a semilocal warm-up, 4 runs (143 to 144 atoms): 438 to 1,914 s each on 16 vCPUs (AMD EPYC).", "HSE06 single point without a core hole, in VASP, from a semilocal warm-up, 3 runs (143 to 144 atoms): 1,276 to 2,147 s each on 16 vCPUs (AMD EPYC).", "HSE06 single point with a core hole, in VASP, from a semilocal warm-up, 9 runs (143 to 144 atoms): 953 to 1,476 s each on 16 vCPUs (AMD EPYC, Intel Xeon).", "PBEsol single points without a core hole and with each, in VASP, from a semilocal warm-up, 4 runs (143 to 144 atoms): 208 to 523 s each on 16 vCPUs (AMD EPYC, Intel Xeon).", "PBEsol single point without a core hole, in VASP, from a semilocal warm-up (144 atoms): 122 s on 16 vCPUs (AMD EPYC)."]}